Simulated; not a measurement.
{"formula": "AlTiW2O8", "space_group": "P-1", "property": "surface energy and band edges", "of": {"face": "(1 0 0)", "termination": "4 O, with AlTiW2 at 0.81 Å beneath it as cut"}, "method": {"name": "r²SCAN+U (U = 1.4 eV on Ti and 3 eV on W) on a slab", "program": "dft", "known_error": "Magnets with a gap are untested, and on ten faces of other crystals ionisation energies were on average 0.8 eV too low in r²SCAN and 0.4 eV off in HSE06, and up to 1.7 and 1.1 too low. No slab in those tests had a U."}, "notes": ["The slab was started in the crystal's magnetic order, and no other was tried at the face.", "The moments are sizes, for each element's outermost atoms, however deep those lie. Each is within a sphere whose radius is about 0.4 of its atom's shortest bond, so a change in that bond at the face changes the value by that alone.", "The cut breaks 8.0 W–O (2.05 to 2.10 Å), 4.0 Al–O (1.87 Å) and 4.0 Ti–O (2.02 Å) bonds per nm², for the two new faces together.", "The slab is bare and stoichiometric. A learned potential (PET-OMat) chose its cut and starting positions, from which r²SCAN+U relaxed it, with its middle held. A reconstruction may have been missed.", "The values leave out spin–orbit coupling.", "The remaining notes are on the crystal's structure and ground state.", "The gap in r²SCAN+U may be too narrow, but a U on Mo or W can also open a gap in a crystal that is really a metal.", "The magnetic orders were compared without spin–orbit coupling, which is strong on W, and can change which is lowest.", "r²SCAN+U can choose the wrong magnetic order, or give one to a crystal that really has none.", "With a U, an order of the d orbitals can distort a crystal far more than it really does."], "caution": "Some of these results are doubtful; see the notes after them.", "structure": {"cell": {"a": 5.014, "b": 5.496, "c": 9.139, "alpha": 89.46, "beta": 89.07, "gamma": 89.05}, "sites": [["Al", "2i", 0.2453, 0.3441, 0.2504], ["Ti", "2i", 0.2491, 0.3521, 0.74], ["W", "2i", 0.2539, 0.8346, 0.001], ["W", "2i", 0.2566, 0.8469, 0.4975], ["O", "2i", 0.0774, 0.6299, 0.6449], ["O", "2i", 0.0858, 0.6076, 0.1357], ["O", "2i", 0.0949, 0.1178, 0.1112], ["O", "2i", 0.0982, 0.1288, 0.6212], ["O", "2i", 0.399, 0.1216, 0.3777], ["O", "2i", 0.4153, 0.6022, 0.3598], ["O", "2i", 0.4176, 0.1331, 0.8838], ["O", "2i", 0.4275, 0.643, 0.8646]], "relaxed_in": "r²SCAN+U (U = 1.4 eV on Ti and 3 eV on W)", "starting_structure": "a calculated one from the Materials Project", "slab": {"atoms": 96, "thickness_A": 20.1, "surface_cell": {"a": 5.5, "b": 9.14, "gamma": 89.5}}}, "values": {"surface_energy_J_per_m2": 1.38, "ionisation_energy_eV": 5.53, "electron_affinity_eV": 4.09, "gap_at_face_eV": 1.44, "tensile_surface_stress_averaged_over_directions_N_per_m": 1.5, "outer_atoms_move_out_from_slab_middle_A": {"O": {"least": -0.12, "greatest": 0.07}}, "moment_within_spheres_of_topmost_atoms_μB": {"W": {"least": 0.35, "greatest": 0.72}}, "their_moment_within_spheres_in_the_crystal_μB": {"W": {"least": 0.39, "greatest": 0.87}}}, "ground_state": {"method": "r²SCAN+U", "program": "dft", "energy_above_hull_meV_per_atom": 45, "magnetic_order": "antiferromagnetic"}, "notes_on_the_results": {"notes": ["A calculation of the band edges in HSE06 failed.", "In the slab's middle, the orbitals that have a U started from the crystal's own filling. Near its faces they went on from a thinner slab's, which had started from that too. The free atoms were slightly shaken. Some or all of the outer W ions ended in another filling than the crystal's. The outer ions' other fillings weren't searched, and one may lie lower.", "Another cut of this face gives 1.42 J/m².", "The remaining notes are on the crystal's structure and ground state.", "The crystal's relaxation began in space group P2/c with 24 atoms in the primitive cell, and didn't keep that symmetry.", "Against the structure on which the magnetic orders were first compared, the lowest one's relaxation strains the crystal by up to 1.1% and shifts atoms by up to 0.10 Å.", "A U works against bonds between atoms of Mo or W, and favours moments in their place. In this crystal, atoms of Mo or W have moments, and their polyhedra share edges or faces. Not all such neighbours really bond. But if these do, their moments, their couplings and the gap may be false, and a form with shorter bonds may be more stable. An oxide may also seem much more stable than it is: of 36 with such moments, the U lowered the energy above the hull in 28, and by over 100 meV per atom in 11."]}, "run_times": {"this_property": ["The learned potential PET-OMat, first guess at the structure, which DFT may not use (24 atoms): 9 s on 4 vCPUs (Intel Xeon).", "The learned potential PET-OMat, screening and relaxations of candidate slabs, 4 runs: from 1.9 min (at most 96 atoms, 1 face) to 13 min (at most 200 atoms, 3 faces) on 16 vCPUs (AMD EPYC), summing to 27 min.", "r²SCAN+U relaxation in a fixed cell, 11 runs (spin-polarised): from 61 s (24 atoms, 60 k-points, 9 steps) to 9.4 min (96 atoms, 6 k-points, cell with vacuum, 14 steps) on 16 vCPUs (Intel Xeon), summing to 56 min.", "r²SCAN+U single point, 14 runs (spin-polarised): from 30 s (24 atoms, 60 k-points) to 4.0 min (96 atoms, 12 k-points, cell with vacuum) on 16 vCPUs (Intel Xeon), summing to 25 min.", "r²SCAN+U single point with band energies, 4 runs (spin-polarised): from 20 s (24 atoms, 32 k-points, bands at 1 k-point) to 7.8 min (96 atoms, 12 k-points, bands at 22 k-points, cell with vacuum) on 16 vCPUs (Intel Xeon), summing to 19 min.", "HSE06 single point with band energies, 2 runs (24 atoms, 32 k-points, bands at 2 k-points, spin-polarised): 2.7 to 3.5 min each on 16 vCPUs (Intel Xeon).", "PBEsol+U single point, 2 runs (24 atoms, 12 k-points, spin-polarised): 12 s each on 4 vCPUs (AMD EPYC).", "PBEsol+U search for the lowest filling of the orbitals (24 atoms, 12 k-points, spin-polarised, light settings): 64 s on 4 vCPUs (AMD EPYC).", "HSE06 single point (48 atoms, 8 k-points, spin-polarised, cell with vacuum): 40 min on 16 vCPUs (Intel Xeon).", "HSE06 single point, unfinished, 2 runs (72 atoms, 6 k-points, spin-polarised, cell with vacuum): 6.7 to 10 h each on 16 vCPUs (Intel Xeon).", "Together these used 313 vCPU-hours.", "These runs were for 4 cuts of its faces together."]}}